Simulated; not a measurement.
{"material": "amorphous Ta₅₂Ba₁₉La₁₇Ge₁₂ oxide", "nominal_atomic_percent": {"Ba": 6.37, "Ge": 4.02, "La": 5.7, "O": 66.5, "Ta": 17.42}, "how_its_cells_were_made": "The learned potential PET-MAD-S 1.6 cooled 6 melts of about 102 atoms (starting temperature 4100 to 4500 K) at 91 to 99 K/ps, with its pressure corrected to DFT's, to 45% of their starting temperature, and then to 300 K in a few ps. VASP, in r²SCAN+rVV10 without spin, then relaxed each glass's atoms and volume at 0 K. Springs kept the hot anions from pairing. So fast a quench leaves more disorder than a real glass has, and the composition may really crystallise or unmix.", "cell": "Number 6 of 6. One cell's values scatter about the glass's.", "atoms_in_the_cell": {"Ba": 7, "Ge": 4, "La": 6, "O": 69, "Ta": 18}, "structure": {"method": "A learned potential's quench, last relaxed in r²SCAN+rVV10 by our DFT code.", "cubic_cell_side_angstrom": 11.516, "positions_angstrom": {"Ba": [[1.65, 5.27, 1.11], [9.05, 3.95, 11.11], [9.54, 8.12, 4.41], [0.62, 9.69, 7.05], [7.3, 9.33, 0.6], [5.26, 1.58, 3.11], [10.31, 4.1, 3.69]], "Ge": [[10.95, 0.14, 4.62], [3.8, 4.06, 8.92], [7.98, 5.48, 6.88], [9.15, 6.53, 1.48]], "La": [[2.01, 3.0, 5.64], [1.83, 9.58, 10.81], [5.03, 9.68, 8.65], [6.33, 6.3, 9.79], [10.47, 0.43, 10.09], [5.91, 5.64, 3.17]], "O": [[8.44, 1.67, 9.64], [5.2, 7.99, 11.13], [8.16, 0.86, 6.58], [7.43, 9.81, 6.99], [4.32, 4.81, 10.66], [0.43, 6.82, 5.34], [3.51, 11.14, 9.99], [9.88, 2.37, 7.64], [2.52, 5.26, 8.8], [11.1, 2.88, 10.09], [2.48, 7.47, 0.07], [4.54, 7.1, 4.58], [10.25, 1.41, 3.65], [4.05, 6.12, 1.84], [10.82, 9.85, 11.18], [7.98, 6.46, 0.18], [0.31, 4.39, 6.57], [5.25, 1.35, 0.33], [5.76, 0.13, 5.44], [2.11, 0.34, 2.44], [0.99, 9.31, 1.59], [5.66, 3.83, 1.72], [8.31, 6.22, 3.01], [3.3, 5.6, 6.28], [6.51, 2.82, 6.36], [2.72, 8.73, 8.84], [2.2, 10.36, 4.98], [7.77, 6.86, 7.9], [7.95, 4.17, 8.07], [6.51, 3.22, 10.68], [9.04, 10.44, 2.36], [4.75, 7.32, 8.32], [6.23, 1.43, 8.65], [3.28, 0.15, 7.44], [0.5, 0.91, 5.7], [0.44, 2.96, 1.86], [10.47, 5.42, 1.36], [9.72, 10.15, 8.66], [3.75, 3.15, 7.21], [1.38, 2.34, 8.07], [6.58, 5.47, 5.79], [7.41, 8.6, 9.57], [0.86, 7.07, 8.08], [2.51, 7.94, 6.3], [8.69, 2.8, 1.99], [4.68, 9.47, 6.1], [0.97, 11.25, 9.0], [0.08, 10.35, 3.51], [3.43, 1.34, 4.81], [1.86, 5.04, 3.97], [10.52, 5.16, 8.59], [1.45, 1.09, 10.99], [4.23, 10.35, 3.66], [9.41, 5.57, 5.89], [9.6, 10.64, 5.25], [5.32, 4.72, 8.24], [8.02, 0.62, 0.46], [9.86, 8.16, 1.67], [10.0, 7.9, 7.08], [5.58, 8.23, 2.45], [7.67, 0.62, 3.65], [6.29, 10.84, 10.29], [3.4, 9.63, 1.4], [3.09, 2.81, 1.13], [7.06, 9.29, 4.5], [10.74, 0.46, 1.19], [2.39, 8.06, 3.45], [3.57, 2.52, 9.82], [4.67, 3.93, 4.5]], "Ta": [[10.7, 9.95, 1.52], [6.69, 1.09, 10.56], [2.48, 0.91, 9.13], [7.58, 11.12, 5.32], [4.05, 7.82, 1.05], [5.18, 4.11, 6.27], [7.76, 2.22, 7.82], [5.23, 8.84, 4.31], [2.19, 9.95, 3.03], [4.87, 3.29, 0.16], [8.99, 1.0, 2.18], [11.26, 3.37, 8.3], [8.54, 8.84, 8.11], [11.11, 6.22, 7.03], [1.58, 1.7, 1.24], [2.42, 6.62, 4.83], [2.92, 7.01, 7.92], [3.77, 11.24, 5.65]]}}, "density": {"method": "The volume that VASP's r²SCAN+rVV10 gave after the learned potential's quench.", "known_error": "It was 4% from the measured density (root mean square) in 45 oxide glasses and dense films.", "g_per_cm3": 7.01}, "thermal_conductivity": {"method": "Calculated by the harmonic theory of Allen and Feldman, in r²SCAN+rVV10 without spin, by our plane-wave PAW DFT code. That relaxed the cell's atoms again at its volume, to 0.003 eV/Å, and found its force constants by perturbation theory, at 500 eV and Γ. They were interpolated to 4×4×4 wavevectors, with the long-ranged forces of the Born charges. A mode's diffusivity sums its couplings to the others by the heat flux, and we gave that sum's delta function a Gaussian's standard deviation of 0.95 meV, which is four spacings of the lower half of the modes. The modes have Bose–Einstein statistics, and the structure is frozen at every temperature. Anharmonicity, the long free paths of sound waves, any electrons' heat and a film's interfaces are left out.", "known_error": "It usually reads low, and it failed its check on films. For about 55 bulk oxide glasses at room temperature, it gave a median 0.8 of the measured value, and 0.65 to 1.1 for eight in ten. About a quarter of those were measured as diffusivities, which we multiplied by our own heat capacities. For 19 oxide and nitride films the median was 0.8 too, but that range was 0.5 to 1.6, and it predicted the changes between one laboratory's films no better than assuming none. In–Zn and In–Ga–Zn oxides read 0.45 to 0.75, and no oxide of Hf or Zr could be checked. Other temperatures are nearly unchecked, and the cold values can be much lower still, as Si₃N₄'s was at 100 K.", "at_300_k_w_per_m_k": 0.585, "along_x_y_and_z_at_300_k_w_per_m_k": [0.574, 0.606, 0.575], "by_temperature_w_per_m_k": {"100 K": 0.333, "150 K": 0.431, "200 K": 0.5, "250 K": 0.549, "300 K": 0.585, "400 K": 0.631, "500 K": 0.656, "600 K": 0.672}}, "dielectric_response": {"method": "Perturbation theory in r²SCAN+rVV10 by our DFT code, on a shifted 2×2×2 mesh, with the ions' part from the harmonic modes at Γ. One soft mode can dominate that part in a cell.", "known_error": "These weren't themselves checked against measurements. In 356 oxide cells both constants were a median 2% above those of a method in VASP, whose static constant erred by about 25% against measured oxides. That one was 1.6 to 1.8 times too high for five of nine films with much La or Zr, and only 0.4 to 0.6 of the four highest measured constants, those of Nb₂O₅, SrTa₂O₆, LaLuO₃ and a bismuth borate.", "electronic_dielectric_constant": 4.0, "static_dielectric_constant": 17.9, "mean_born_charges_e": {"Ba": 2.83, "Ge": 3.52, "La": 4.38, "O": -2.36, "Ta": 5.71}}, "run_times": ["r²SCAN+rVV10 relaxation, perturbation theory with a field and Allen–Feldman sums in our DFT code (104 atoms): 705 s on 16 vCPUs (AMD EPYC)."]}